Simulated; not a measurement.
{"formula": "Na2BiAuCl6", "space_group": "P1", "property": "spin–orbit splittings at the band edges", "method": {"name": "r²SCAN with spin–orbit coupling", "program": "dft", "known_error": "In our tests on 11 semiconductors with no atom heavier than tellurium, r²SCAN's split-off energies were typically 5% under the measured ones (in Carrier and Wei, arXiv:cond-mat/0403409), while its gaps are usually too narrow, and its spin splittings have had only one test against measurement (Sakano et al., arXiv:1205.3005)."}, "notes": ["The bands, and so the gap, were made self-consistent with spin–orbit coupling, with no atom moved.", "Coordinates of k are in the reciprocal axes of the conventional cell.", "The remaining notes are on the crystal's structure and ground state.", "Without spin–orbit coupling, the gap in r²SCAN+rVV10 of a compound of Pb, Bi or Po can be far wider than the real one, as it is in PbTe and Bi₂Te₃.", "With spin–orbit coupling a gap in r²SCAN+rVV10 is usually too narrow, so it needn't be nearer the real one than the gap without."], "values": {"r²SCAN_gap_without_the_coupling_eV": 3.57, "r²SCAN_gap_with_the_coupling_eV": 2.51, "valence_top_at": "near k = (0.56, 0, −0.29)", "conduction_bottom_at": "near k = (−0.54, 0.25, 0.29)", "valence_spin_splitting_meV": 33, "conduction_spin_splitting_meV": 62}, "structure": {"cell": {"a": 6.929, "b": 6.982, "c": 7.379, "alpha": 90.9, "beta": 115.04, "gamma": 120.85}, "sites": [["Na", "1a", 0, 0, 0], ["Na", "1a", 0.0547, 0.5031, 0.5533], ["Bi", "1a", 0.6501, 0.3057, 0.9512], ["Au", "1a", 0.6451, 0.8833, 0.2548], ["Cl", "1a", 0.1252, 0.4074, 0.2228], ["Cl", "1a", 0.1763, 0.224, 0.7461], ["Cl", "1a", 0.4974, 0.111, 0.2595], ["Cl", "1a", 0.5303, 0.9276, 0.7269], ["Cl", "1a", 0.8255, 0.5827, 0.7461], ["Cl", "1a", 0.8651, 0.7234, 0.261]], "relaxed_in": "r²SCAN+rVV10", "starting_structure": "a calculated one from the Alexandria database"}, "ground_state": {"method": "r²SCAN+rVV10", "program": "dft", "energy_above_hull_meV_per_atom": 53, "magnetic_order": "none"}, "notes_on_the_results": {"notes": ["Without the coupling, the conduction edge at the zone-boundary point k = (0, 0, 0.5) has three levels within 836 meV. With it, the second pair of levels there lies 1.37 eV higher than the first, and the third 2.00 eV higher. The closest fit to one threefold level has a split-off energy of 1.57 eV. That doesn't count as a value, since levels so far apart may be unrelated, and fit by chance.", "Without the coupling, the valence edge isn't a threefold level that lies clear of the other bands, so it gets no split-off energy.", "Spins at the valence edge: the band's two branches lie 33 meV apart, with their spins roughly along [0 0 1]. The edge is a valley away from the k-points at which time reversal makes them meet, so it has no linear coefficient. Of such points the band comes nearest to the edge at the zone-boundary point k = (0.5, 0, 0), 11 meV lower, near which its branches part by 2αk, with α of 0.13 eV Å roughly along [2 3 −1], 0.07 roughly along [1 2 3], and next to nothing at right angles to both.", "Spins at the conduction edge: the band's two branches lie 62 meV apart, with their spins roughly along [3 1 3]. The edge is a valley away from the k-points at which time reversal makes them meet, so it has no linear coefficient. Of such points the band comes nearest to the edge at Γ, 17 meV higher, near which its branches part by 2αk, with α of 0.18 eV Å roughly along [2 −2 −3] and 0.12 across it."]}, "run_times": {"this_property": ["r²SCAN single point (10 atoms, 48 k-points): 21 s on 4 vCPUs (Intel Xeon).", "r²SCAN single point (10 atoms, 168 k-points): 24 s on 16 vCPUs (Intel Xeon).", "r²SCAN single point with band energies (10 atoms, 48 k-points, bands at 113 k-points): 15 s on 16 vCPUs (Intel Xeon).", "r²SCAN single point with band energies (10 atoms, 48 k-points, bands at 22 k-points): 21 s on 4 vCPUs (Intel Xeon).", "r²SCAN+SOC single point with band energies (10 atoms, 48 k-points, with a search for the band edges over many further k-points): 55 s on 16 vCPUs (Intel Xeon).", "Together these used 28 vCPU-minutes."]}}